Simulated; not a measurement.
{"formula": "Ta2Ru3Zn", "space_group": "P4/mmm", "property": "vacancy", "of": {"defect": "Zn vacancy", "charge": 0}, "method": {"name": "r²SCAN supercell, relaxed in a fixed cell", "program": "dft", "known_error": "In 25 pure metals the vacancy's energy was 0.3 eV from the measured one on average and up to 1.1 eV off; no alloy or metallic compound was checked, and of magnetic compounds only two oxides, whose O vacancies were 0.3 and 0.9 eV too high."}, "notes": ["It is in a supercell of 54 atoms that repeats every 9.4 Å.", "In the compound the chemical potential of Zn is at most its element's, and wherever it is lower, the vacancy costs less by as much.", "The values leave out spin–orbit coupling."], "structure": {"cell": {"a": 3.148, "c": 9.09}, "sites": [["Ta", "2g", 0, 0, 0.1808], ["Ru", "1c", 0.5, 0.5, 0], ["Ru", "2h", 0.5, 0.5, 0.3337], ["Zn", "1b", 0, 0, 0.5]], "relaxed_in": "r²SCAN", "starting_structure": "a calculated one from the Alexandria database"}, "values": {"formation_energy_with_its_atom_put_in_its_element_eV": 1.95, "the_same_with_no_atom_moved_eV": 2.06, "element_as": "hcp Zn (space group P6_3/mmc)", "change_of_net_moment_muB": 0.0}, "ground_state": {"method": "r²SCAN", "program": "dft", "energy_above_hull_meV_per_atom": 0, "magnetic_order": "none"}, "notes_on_the_results": {"notes": ["Relaxing moves the nearest atoms: 8 Ru by under 0.01 Å; 2 Ta by 0.06 Å inwards; 4 Zn by 0.03 Å inwards.", "A learned potential (PET-OMat) gave DFT its first guess, and found no other low minimum by pushing the atoms around this vacancy."]}, "run_times": {"this_property": ["The learned potential PET-OMat, relaxations of a supercell with a vacancy (53 atoms, 1 defect position): 18 s on 16 vCPUs (Intel Xeon).", "r²SCAN relaxation in a fixed cell, 2 runs (3×3×3 k-mesh, 4 steps): 31 s (53 atoms) and 55 s (54 atoms) on 16 vCPUs.", "r²SCAN single point, 5 runs: from 20 s (6 atoms, 1,620 k-points) to 2.5 min (53 atoms, 3×3×3 k-mesh, spin-polarised) on 16 vCPUs, summing to 6.7 min.", "r²SCAN single point (6 atoms, 243 k-points): 14 s on 4 vCPUs (Intel Xeon).", "Together these used 2.3 vCPU-hours.", "Its runs, timed or not, include those on the perfect crystal, but not any shared ones behind its element's energy."]}}